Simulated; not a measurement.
{"formula": "Hf5VRu4", "space_group": "P4/mmm", "property": "Mössbauer parameters", "of": {"nucleus": "99Ru"}, "method": {"name": "r²SCAN", "program": "dft", "known_error": "In our tests its isomer shifts missed 11 measured ones by 0.06 mm/s on average, of a range of 1.9."}, "notes": ["The parameters are for atoms at rest. Velocities are for the γ ray of 89.4 keV. The coupling is eQVzz, for the excited level's tabulated quadrupole moment Q of +231 mb (Stone, IAEA, INDC(NDS)-0833, 2021). A site's number counts its element's sites in the structure's order.", "The hyperfine field rests on the calculated magnetic order, leaves out its orbital and dipolar parts, which can be as large, and isn't given as a value. In our tests on two oxides, with parallel spins, it was 0.9 and 2.9 times the measured one.", "The isomer shift is against Ru metal, from the density at the nucleus by a straight line that is fitted to the measured shifts of 11 sites. Four of those are complex ions, which we calculated in salts of our own choice. We haven't compared this nucleus's calculated couplings with measured ones.", "Spin–orbit coupling is left out, which can move the gradients at and beside Hf. In our tests it moved some heavy elements' by next to nothing, and Bi's in Bi₂Se₃ by over half.", "The gradients are those of the magnetic state, whose order, uneven filling of the orbitals or slight distortion can give a site a gradient or an asymmetry that the structure's symmetry forbids.", "The remaining notes are on the crystal's structure and ground state.", "r²SCAN can give a metal moments that are too large, or that the real one lacks, and can choose the wrong order."], "structure": {"cell": {"a": 3.247, "c": 16.326}, "sites": [["Hf", "1a", 0, 0, 0], ["Hf", "2g", 0, 0, 0.1972], ["Hf", "2g", 0, 0, 0.3941], ["V", "1d", 0.5, 0.5, 0.5], ["Ru", "2h", 0.5, 0.5, 0.0989], ["Ru", "2h", 0.5, 0.5, 0.2968]], "relaxed_in": "r²SCAN", "starting_structure": "a calculated one from the Alexandria database"}, "values": {"sites": {"Ru1": {"isomer_shift_mm_per_s": -0.1, "quadrupole_coupling_mm_per_s": -0.08, "Vzz_1e21_V_per_m2": -0.98, "asymmetry": 0, "Vzz_axis": "along c", "contact_hyperfine_field_T": null}, "Ru2": {"isomer_shift_mm_per_s": -0.09, "quadrupole_coupling_mm_per_s": -0.15, "Vzz_1e21_V_per_m2": -1.97, "asymmetry": 0, "Vzz_axis": "along c", "contact_hyperfine_field_T": null}}, "mean_isomer_shift_mm_per_s": -0.09}, "ground_state": {"method": "r²SCAN", "program": "dft", "energy_above_hull_meV_per_atom": 0, "magnetic_order": "antiferromagnetic"}, "notes_on_the_results": {"notes": ["At Ru1, a coarser mesh of k-points changes the quadrupole coupling by 0.02 mm/s.", "At Ru1 the calculation gives a contact hyperfine field of size 0.5 to 1.4 T.", "At Ru2, a coarser mesh of k-points changes the quadrupole coupling by 0.02 mm/s.", "At Ru2 the calculation gives a contact hyperfine field of size 12.0 T.", "By Löwdin's projections, Ru1's d orbitals hold 7.42 electrons, and dxy + dx²−y² − (dxz + dyz)/2 − dz² is −0.01, with z along the axis of Vzz; Ru2's d orbitals hold 7.42 electrons, and dxy + dx²−y² − (dxz + dyz)/2 − dz² is +0.01, with z along the axis of Vzz. These counts move charge from anions to cations, so they compare only between sites with like neighbours, and to about 0.03 electron. A positive imbalance makes Vzz more positive, but uneven p orbitals, which aren't counted, often outweigh it."]}, "run_times": {"this_property": ["r²SCAN single point with electric field gradients, 2 runs (40 atoms, spin-polarised): 83 s (81 k-points) and 2.1 min (169 k-points) on 16 vCPUs (AMD EPYC).", "r²SCAN single point (40 atoms, 256 k-points, spin-polarised): 5.2 min on 16 vCPUs (AMD EPYC).", "Together these used 2.3 vCPU-hours."]}}